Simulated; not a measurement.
{"formula": "Pb3CdF8", "space_group": "Pm-3m", "property": "relaxed structure and formation energy", "method": {"name": "r²SCAN", "program": "dft", "known_error": "On oxides and halides in our tests, it missed measured formation enthalpies by 0.07 eV per atom and volumes by 1% on average. Its competing phases and elements may have used any of our builds. Put on one zero, their energies agreed within 0.13 meV per atom in nine of ten, but about one magnetic run in fifty ended in another state."}, "notes": ["A learned potential took the relaxation's first steps, and DFT finished it. No distortion of lower symmetry was looked for, except any that an order of spins or orbitals brings, so the crystal may be unstable against one.", "The values with spin–orbit coupling rest on a further run, with no atom moved. All the others leave it out. In our tests on four compounds of Pb, formation energies lay 0.12 eV per atom below measured enthalpies on average without the coupling, and 0.03 below with it.", "The hull is built from a list of measured and predicted phases of these elements, in the same method. Most of those were relaxed by a learned potential and then loosely by DFT, which in a few left the potential's cell as it was.", "Without spin–orbit coupling, which lowers free atoms of Tl, Pb, Bi and Po, the cohesive energy is too high.", "The formation energy is relative to fcc Pb, hcp Cd and F₂ molecules.", "Our list of phases has no other structure of this formula, so none was compared.", "Without spin–orbit coupling, the gap in r²SCAN of a halide of Tl or Pb is typically about 10% too narrow.", "With spin–orbit coupling a gap in r²SCAN is usually too narrow, so it needn't be nearer the real one than the gap without."], "values": {"formation_energy_eV_per_atom": -2.527, "energy_above_hull_meV_per_atom": 14, "cohesive_energy_eV_per_atom": 3.91, "band_gap_eV": 4.68, "gap_is_direct": true, "least_direct_gap_eV": 4.68, "density_g_per_cm3": 7.61, "volume_Å3_per_atom": 16.11, "magnetic_order": "none", "formation_energy_with_spin_orbit_eV_per_atom": -2.43, "band_gap_with_spin_orbit_eV": 4.43, "least_direct_gap_with_spin_orbit_eV": 4.43, "dimensions_of_bonding": 3, "is_polar": false, "nearest_neighbours_Å": {"Cd–F": 2.39, "Pb–F": 2.54}, "neighbours": {"Pb": "8 F at 2.54 Å [PbF₈ cube]", "Cd": "8 F at 2.39 Å [CdF₈ cube]", "F": "1 Cd at 2.39 Å and 3 Pb at 2.54 Å"}, "lowest_mixture_of_other_formulas": [{"formula": "PbF2", "space_group": "Fm-3m", "share_of_atoms": 0.75, "formation_energy_eV_per_atom": -2.557, "structure_is_from": "the Materials Project"}, {"formula": "CdF2", "space_group": "Fm-3m", "share_of_atoms": 0.25, "formation_energy_eV_per_atom": -2.495, "structure_is_from": "the Materials Project"}], "energy_above_that_mixture_meV_per_atom": 14}, "structure": {"cell": {"a": 5.782}, "sites": [["Pb", "3c", 0, 0.5, 0.5], ["Cd", "1a", 0, 0, 0], ["F", "8g", 0.2386, 0.2386, 0.2386]], "relaxed_in": "r²SCAN", "before_relaxation": {"source": "a calculated one from the Alexandria database", "space_group": "Pm-3m", "cell": {"a": 5.862}, "sites": [["Pb", "3c", 0, 0.5, 0.5], ["Cd", "1a", 0, 0, 0], ["F", "8g", 0.2398, 0.2398, 0.2398]]}}, "notes_on_the_results": {"notes": ["Through its 8 F, Pb shares edges with 8 Pb and 4 Cd. Through its 8 F, Cd shares edges with 12 Pb.", "The relaxed crystal is itself among the listed phases, one from Alexandria.", "No moments survive from a start with parallel spins.", "The band gap is direct, at R."]}, "run_times": {"relaxation_and_ground_state": ["The learned potential PET-MAD, first guess at the structure, which DFT may not use (12 atoms): 11 s on 4 vCPUs (AMD EPYC).", "r²SCAN single point, 2 runs (12 atoms): 5 s (32 k-points) and 8 s (54 k-points, spin-polarised) on 4 vCPUs (Intel Xeon).", "r²SCAN relaxation, 2 runs (12 atoms): 11 s (54 k-points, 5 steps) and 12 s (256 k-points, 2 steps) on 4 vCPUs (Intel Xeon).", "r²SCAN single point with band energies, 2 runs (12 atoms, 54 k-points): 9 s (bands at 2 k-points) and 10 s (bands at 19 k-points) on 4 vCPUs (Intel Xeon).", "r²SCAN+SOC single point with band energies (12 atoms, 32 k-points, bands at 7 k-points): 13 s on 4 vCPUs (Intel Xeon).", "r²SCAN+SOC single point with band energies (12 atoms, 32 k-points, with a search for the band edges over many further k-points): 7 s on 16 vCPUs (Intel Xeon).", "Together these used 7.1 vCPU-minutes."]}}